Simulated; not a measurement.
{"formula": "C", "space_group": "Fd-3m", "property": "relaxed structure and ground state", "method": {"name": "HSEsol", "program": "dft", "in_general": "The crystal is relaxed with density functional theory in a plane-wave PAW code, using HSEsol, a hybrid of PBEsol with a quarter of exact exchange at short range, with spin. DFT starts from a learned potential's guess (PET-MAD or PET-OMat) where that lies near the starting structure, and from the starting structure too where the guess goes far. A few collinear magnetic orders are tried wherever a moment survives, and the relaxation keeps the starting symmetry unless such an order lowers it. All this is at 0 K, for perfectly ordered crystals, without zero-point energy, spin–orbit coupling, a Hubbard U or long-range dispersion forces. Here r²SCAN relaxes each crystal first and searches its magnetic orders. HSEsol then relaxes it again on a coarser k-mesh, and its energy is corrected to the usual mesh by the change that r²SCAN shows between the two. In HSE06, where we tested it, that leaves an error of about 2 meV per atom in an insulator, and up to 20 in a metal. Where both functionals give a crystal no moments and a gap of over 0.15 eV, and r²SCAN shows that the coarser mesh displaces its structure, that is corrected in the same way.", "caveats": ["HSEsol keeps HSE06's screening length, which HSE06's authors chose partly by its agreement with 13 solids' measured band gaps, and this crystal may have been among them."]}, "values": {"volume_Å3_per_atom": 5.52, "density_g_per_cm3": 3.61, "formation_energy_eV_per_atom": -0.008, "band_gap_eV": 5.29, "least_direct_gap_eV": 7.03, "magnetic_order": "none"}, "structure": {"origin_choice": 2, "cell": {"a": 3.535}, "sites": [["C", "8a", 0.125, 0.125, 0.125]], "relaxed_in": "HSEsol", "starting_structure": "a measured one from the Crystallography Open Database", "before_relaxation": {"space_group": "Fd-3m", "origin_choice": 2, "cell": {"a": 3.567}, "sites": [["C", "8a", 0.125, 0.125, 0.125]]}}, "measured": ["Measured at 293 K: a = 3.567 Å (Houben et al., Journal of Applied Crystallography, 2023; COD 2300702). The relaxed volume is 2.7% smaller."], "notes_on_the_results": {"notes": ["Relaxed C: space group Fd-3m, 2 atoms in the primitive cell, 5.52 Å³ per atom, 3.61 g/cm³", "Neighbours: C has 4 C at 1.53 Å.", "Formation energy: −0.008 eV per atom, from graphite (space group P6_3/mmc).", "Magnetism: no moments.", "r²SCAN had relaxed the crystal to 5.64 Å³ per atom.", "Band gap (HSEsol): 5.29 eV, indirect, from Γ to a point near k = (0.73, 0, 0). The least direct gap is 7.03 eV, at Γ. On this structure r²SCAN's gap is 4.41 eV, and its least direct gap is 5.96 eV. Here k is in the reciprocal axes of the conventional cell."]}, "run_times": {"this_calculation": ["r²SCAN single point, 4 runs (2 atoms): from 1 s (9×9×9 k-mesh, spin-polarised) to 1 s (6×6×6 k-mesh) on 4 vCPUs (Intel Xeon), summing to 4 s.", "r²SCAN relaxation (2 atoms, 9×9×9 k-mesh, 4 steps): 1 s on 4 vCPUs (Intel Xeon).", "HSEsol relaxation (2 atoms, 6×6×6 k-mesh, 5 steps): 49 s on 16 vCPUs (Intel Xeon).", "r²SCAN single point with band energies, 2 runs (2 atoms, 9×9×9 k-mesh): 1 s (bands at 178 k-points) and 1 s (bands at 8 k-points) on 4 vCPUs (Intel Xeon).", "HSEsol single point with band energies (2 atoms, 432 k-points, bands at 2 k-points): 2 s on 16 vCPUs (Intel Xeon).", "Together these used 14 vCPU-minutes."]}}